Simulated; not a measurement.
{"formula": "Dy3WO6(BO3)", "space_group": "P6_3", "property": "phonon spectrum", "method": {"name": "harmonic phonons by finite displacements in r²SCAN", "program": "Our DFT code for the forces and phonopy 4.13 for the interpolation, with our own scripts for the force constants and sums", "known_error": "In our tests of r²SCAN on insulators without moments, the highest optical frequency at Γ, without any longitudinal shift, was typically 1.3% from the measured one (91 crystals) and the entropy at 298 K 1.2% (62), with nine in ten within about 6 and 4%, but one soft polar mode was 30% too low."}, "notes": ["The force constants are from frozen waves at 4 distinct wavevectors, on a superlattice that is at least 10 Å across.", "The LO–TO splitting is from Born charges and ε∞ found by perturbation theory in our DFT code with r²SCAN.", "The optical frequencies at Γ are without the shift of the longitudinal modes.", "The sums over the modes are given whether or not the crystal survives to each temperature, and leave out anharmonicity and thermal expansion.", "The sums also lack the part of the 4f electrons that are held in the core.", "An instability between the calculated wavevectors could be missed, as could a weak one to a uniform strain.", "The Debye temperature is that of a Debye spectrum with the same mean frequency, and can lie far from the usual one, which rests on the sound waves.", "The dispersion's lines are in the reciprocal axes of the conventional cell, and run from Γ up to the wave that doubles the primitive cell. A point with * is interpolated, which is least sure for the lowest branches, and can make a real mode imaginary. At ζ = 0 the longitudinal modes have their shift for that direction.", "Our tests of these vibrations against measurement had no crystal with a partly filled 4f shell in the core.", "The values leave out spin–orbit coupling.", "The remaining notes are on the crystal's structure and ground state.", "Dy is calculated as trivalent, with its 4f electrons held in the core, so their moment and levels are left out. Its PAW file is pslibrary's, regenerated with an added f projector that was set by agreement with VASP.", "The gap in r²SCAN is usually too narrow, but the 4f levels that are left out, above all Pr's and Tb's, can really lie inside a wide gap, and make the real one narrower still.", "The ground state's values with spin–orbit coupling are our DFT code's without it, plus the changes that VASP finds in r²SCAN, since our DFT code can't add it with our PAW files that hold 4f electrons in the core."], "values": {"has_imaginary_modes": false, "highest_frequency_cm-1": 1384, "optical_frequencies_at_gamma_cm-1": [92, 92, 95, 95, 97, 97, 104, 111, 111, 121, 121, 126, 128, 136, 136, 154, 159, 159, 180, 180, 185, 188, 212, 212, 215, 215, 233, 254, 256, 256, 263, 263, 266, 272, 301, 301, 304, 304, 309, 313, 324, 324, 381, 381, 385, 396, 400, 407, 407, 444, 444, 501, 501, 506, 506, 550, 565, 565, 572, 572, 576, 583, 602, 602, 608, 618, 618, 673, 700, 700, 712, 712, 791, 837, 843, 954, 965, 1292, 1292, 1346, 1346], "highest_longitudinal_frequency_at_gamma_cm-1": 1384, "frequencies_at_zone_boundary_cm-1": {"M": [55, 59, 61, 64, 85, 87, 88, 97, 100, 104, 108, 109, 114, 115, 125, 136, 139, 146, 151, 154, 169, 173, 176, 184, 197, 199, 227, 228, 238, 240, 240, 251, 255, 264, 272, 275, 282, 286, 287, 294, 304, 310, 314, 316, 343, 382, 385, 389, 395, 397, 407, 444, 449, 464, 504, 513, 522, 529, 553, 559, 560, 567, 572, 575, 592, 592, 610, 620, 625, 626, 673, 681, 692, 720, 774, 791, 839, 841, 953, 965, 1291, 1293, 1348, 1379], "L": [70, 70, 80, 80, 91, 91, 99, 99, 101, 101, 114, 114, 123, 123, 140, 140, 149, 149, 166, 166, 171, 171, 183, 183, 204, 204, 221, 221, 229, 229, 244, 244, 247, 247, 253, 253, 304, 304, 319, 319, 322, 322, 343, 343, 351, 351, 361, 361, 420, 420, 429, 429, 462, 462, 501, 501, 515, 515, 552, 552, 567, 567, 570, 570, 600, 600, 612, 612, 643, 643, 690, 690, 707, 707, 756, 756, 848, 848, 959, 959, 1315, 1315, 1318, 1318], "A": [70, 70, 83, 83, 91, 91, 98, 98, 103, 103, 113, 113, 124, 124, 133, 133, 140, 140, 171, 171, 173, 173, 191, 191, 204, 204, 210, 210, 218, 218, 242, 242, 244, 244, 267, 267, 310, 310, 319, 319, 330, 330, 344, 344, 351, 351, 354, 354, 413, 413, 430, 430, 474, 474, 491, 491, 518, 518, 557, 557, 557, 557, 571, 571, 607, 607, 617, 617, 641, 641, 674, 674, 720, 720, 754, 754, 851, 851, 959, 959, 1315, 1315, 1315, 1315]}, "dispersion_cm-1": {"(ζ, 0, 0)": {"ζ = 0": [0, 0, 0, 92, 92, 95, 95, 97, 98, 104, 111, 111, 121, 123, 126, 128, 136, 136, 154, 159, 170, 180, 180, 185, 188, 212, 215, 215, 231, 233, 254, 256, 256, 263, 266, 271, 272, 301, 301, 304, 309, 313, 313, 324, 345, 381, 381, 385, 396, 400, 407, 444, 444, 466, 501, 506, 506, 535, 550, 565, 565, 572, 572, 576, 583, 602, 602, 608, 618, 628, 673, 700, 700, 712, 773, 791, 837, 843, 954, 965, 1292, 1292, 1346, 1384], "ζ = 1/4*": [30, 33, 55, 81, 84, 89, 93, 98, 100, 104, 110, 113, 115, 117, 124, 130, 137, 147, 154, 164, 164, 172, 176, 186, 191, 209, 220, 223, 231, 236, 251, 252, 259, 262, 268, 272, 277, 292, 297, 300, 305, 309, 314, 321, 345, 381, 383, 387, 395, 398, 407, 444, 446, 465, 502, 510, 514, 532, 554, 560, 561, 568, 573, 578, 584, 599, 609, 612, 619, 628, 673, 692, 695, 717, 774, 791, 837, 842, 954, 965, 1291, 1293, 1347, 1382], "ζ = 1/2": [55, 59, 61, 64, 85, 87, 88, 97, 100, 104, 108, 109, 114, 115, 125, 136, 139, 146, 151, 154, 169, 173, 176, 184, 197, 199, 227, 228, 238, 240, 240, 251, 255, 264, 272, 275, 282, 286, 287, 294, 304, 310, 314, 316, 343, 382, 385, 389, 395, 397, 407, 444, 449, 464, 504, 513, 522, 529, 553, 559, 560, 567, 572, 575, 592, 592, 610, 620, 625, 626, 673, 681, 692, 720, 774, 791, 839, 841, 953, 965, 1291, 1293, 1348, 1379]}, "(ζ, ζ, 0)": {"ζ = 0": [0, 0, 0, 92, 92, 95, 95, 97, 98, 104, 111, 111, 121, 123, 126, 128, 136, 136, 154, 159, 170, 180, 180, 185, 188, 212, 215, 215, 231, 233, 254, 256, 256, 263, 266, 271, 272, 301, 301, 304, 309, 313, 313, 324, 345, 381, 381, 385, 396, 400, 407, 444, 444, 466, 501, 506, 506, 535, 550, 565, 565, 572, 572, 576, 583, 602, 602, 608, 618, 628, 673, 700, 700, 712, 773, 791, 837, 843, 954, 965, 1292, 1292, 1346, 1384], "ζ = 1/3*": [59, 59, 63, 67, 67, 72, 98, 103, 105, 105, 110, 110, 116, 124, 124, 135, 135, 149, 149, 151, 163, 175, 175, 183, 202, 209, 209, 234, 234, 239, 249, 249, 256, 263, 270, 270, 281, 287, 287, 294, 306, 306, 311, 330, 330, 384, 384, 389, 396, 396, 408, 443, 457, 457, 511, 517, 517, 529, 552, 559, 559, 565, 565, 584, 591, 591, 616, 616, 628, 628, 672, 673, 706, 706, 776, 791, 840, 840, 953, 965, 1292, 1292, 1364, 1364], "ζ = 1/2": [55, 59, 61, 64, 85, 87, 88, 97, 100, 104, 108, 109, 114, 115, 125, 136, 139, 146, 151, 154, 169, 173, 176, 184, 197, 199, 227, 228, 238, 240, 240, 251, 255, 264, 272, 275, 282, 286, 287, 294, 304, 310, 314, 316, 343, 382, 385, 389, 395, 397, 407, 444, 449, 464, 504, 513, 522, 529, 553, 559, 560, 567, 572, 575, 592, 592, 610, 620, 625, 626, 673, 681, 692, 720, 774, 791, 839, 841, 953, 965, 1291, 1293, 1348, 1379]}, "(0, 0, ζ)": {"ζ = 0": [0, 0, 0, 92, 93, 95, 95, 97, 97, 104, 111, 111, 121, 121, 126, 128, 136, 136, 159, 159, 172, 180, 180, 185, 193, 212, 212, 215, 215, 238, 254, 256, 256, 263, 263, 266, 295, 301, 301, 304, 304, 309, 316, 324, 324, 381, 381, 385, 400, 407, 407, 444, 444, 488, 501, 501, 506, 506, 557, 565, 565, 572, 572, 583, 602, 602, 608, 618, 618, 628, 700, 700, 712, 712, 721, 791, 837, 866, 954, 966, 1292, 1292, 1346, 1346], "ζ = 1/4*": [40, 44, 82, 86, 87, 94, 96, 99, 100, 107, 110, 111, 120, 128, 129, 134, 135, 136, 164, 169, 173, 174, 180, 192, 192, 201, 209, 215, 222, 238, 241, 243, 255, 257, 257, 281, 298, 304, 310, 312, 313, 316, 320, 326, 349, 366, 372, 374, 409, 413, 431, 432, 441, 488, 489, 498, 500, 532, 554, 554, 569, 569, 570, 572, 601, 613, 616, 618, 622, 639, 671, 697, 716, 720, 729, 781, 840, 862, 955, 963, 1298, 1298, 1336, 1336], "ζ = 1/2": [70, 70, 83, 83, 91, 91, 98, 98, 103, 103, 113, 113, 124, 124, 133, 133, 140, 140, 171, 171, 173, 173, 191, 191, 204, 204, 210, 210, 218, 218, 242, 242, 244, 244, 267, 267, 310, 310, 319, 319, 330, 330, 344, 344, 351, 351, 354, 354, 413, 413, 430, 430, 474, 474, 491, 491, 518, 518, 557, 557, 557, 557, 571, 571, 607, 607, 617, 617, 641, 641, 674, 674, 720, 720, 754, 754, 851, 851, 959, 959, 1315, 1315, 1315, 1315]}}, "density_of_states": {"bin_width_cm-1": 100, "percent_of_modes": [10, 20, 16, 12, 7, 13, 8, 4, 2, 2, 0, 0, 1, 3]}, "mean_frequency_cm-1": 412, "mean_frequency_by_element_cm-1": {"Dy": 134, "W": 204, "B": 924, "O": 471}, "debye_temperature_of_the_mean_frequency_K": 790, "widest_gap_cm-1": 325, "branch_groups": [{"branches": 58, "range_cm-1": [0, 535], "kinetic_energy_percent": {"O": 57, "Dy": 31}}, {"branches": 12, "range_cm-1": [550, 643], "kinetic_energy_percent": {"O": 95}}, {"branches": 6, "range_cm-1": [667, 791], "kinetic_energy_percent": {"O": 72, "B": 25}}, {"branches": 2, "range_cm-1": [837, 866], "kinetic_energy_percent": {"O": 99}}, {"branches": 2, "range_cm-1": [953, 966], "kinetic_energy_percent": {"O": 100}}, {"branches": 4, "range_cm-1": [1291, 1384], "kinetic_energy_percent": {"B": 73, "O": 27}}], "zero_point_energy_meV_per_atom": 76.6, "vibrational_free_energy_meV_per_atom": {"50 K": 76, "100 K": 75, "200 K": 65, "298 K": 49, "600 K": -36, "1000 K": -203}, "vibrational_entropy_J_per_K_mol_atoms": {"50 K": 1.5, "100 K": 5.3, "200 K": 13.0, "298 K": 19.4, "600 K": 33.7, "1000 K": 45.6}, "isochoric_heat_capacity_J_per_K_mol_atoms": {"50 K": 3.3, "100 K": 8.0, "200 K": 14.3, "298 K": 18.0, "600 K": 22.4, "1000 K": 23.9}, "isochoric_specific_heat_at_298_K_J_per_g_K": 0.305, "mean_on_site_force_constant_N_per_m": {"Dy": 221, "W": 697, "B": 656, "O": 264}, "rms_displacement_along_one_axis_at_298_K_Å": {"Dy": 0.066, "W": 0.057, "B": 0.071, "O": 0.082}, "rms_displacement_along_one_axis_at_0_K_Å": {"Dy": 0.031, "W": 0.026, "B": 0.051, "O": 0.055}, "rms_displacement_by_axis_at_298_K_Å": {"Dy": {"c": 0.065, "perpendicular to c": 0.067}, "W": {"c": 0.055, "perpendicular to c": 0.058}, "B": {"c": 0.073, "perpendicular to c": 0.07}, "O": {"c": 0.082, "perpendicular to c": 0.082}}}, "structure": {"cell": {"a": 8.443, "c": 5.335}, "sites": [["Dy", "6c", 0.083, 0.358, 0], ["W", "2b", "1/3", "2/3", 0.458], ["B", "2a", 0, 0, 0.3348], ["O", "6c", 0.0543, 0.182, 0.3444], ["O", "6c", 0.1328, 0.6183, 0.2234], ["O", "6c", 0.1974, 0.7321, 0.6661]], "relaxed_in": "r²SCAN", "starting_structure": "a calculated one from the Materials Project"}, "ground_state": {"method": "r²SCAN", "program": "our DFT code", "energy_above_hull_meV_per_atom": 9, "magnetic_order_without_4f_moments": "none"}, "notes_on_the_results": {"notes": ["The zone's boundary is listed only where a wave doubles the cell. The softest mode there has 60% of its kinetic energy on Dy, 25% on O and 12% on W. O moves furthest."]}, "run_times": {"this_property": ["Our DFT code, r²SCAN single point (28 atoms, 72 k-points): 28 s on 4 vCPUs (AMD EPYC).", "Our DFT code, r²SCAN single point, 126 runs: from 14 s (28 atoms, 72 k-points) to 50 s (56 atoms, 36 k-points) on 16 vCPUs (AMD EPYC), summing to 63 min.", "Our DFT code, r²SCAN DFPT permittivity and Born charges with their ground state (28 atoms, 45 k-points): 1.9 min on 16 vCPUs (AMD EPYC).", "phonopy, phonon spectrum and thermal properties from given force constants (28 atoms): 8 s on 4 vCPUs (AMD EPYC).", "phonopy, phonon density of states from given force constants (28 atoms): 4 s on 4 vCPUs (AMD EPYC).", "phonopy, phonon dispersion from given force constants (28 atoms): 2 s on 4 vCPUs (AMD EPYC).", "Together these used 17 vCPU-hours."]}}